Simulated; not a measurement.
{"formula": "NaLi3(NO3)4", "space_group": "R32", "property": "band gap", "method": {"name": "HSE06, without phonons or spin–orbit coupling, but for the values that name the coupling", "program": "dft", "known_error": "In our tests on crystals other than halides to which it gave 4 to 6 eV, HSE06 missed 14 measured band gaps by 0.4 eV on average, nearly always too narrow, and 28 edges of absorption by as much, either way."}, "notes": ["The nitrate ion also absorbs light near 4.1 eV, by an excitation within the ion, which a band gap leaves out (in water at 303 nm: Holliman et al., 2017, Sci. Rep. 7, 11105).", "Coordinates of k are in the reciprocal axes of the conventional cell."], "structure": {"cell": {"a": 9.586, "c": 7.762}, "sites": [["Na", "3a", 0, 0, 0], ["Li", "9d", 0.5341, 0, 0], ["N", "3b", 0, 0, 0.5], ["N", "9e", 0.4621, 0, 0.5], ["O", "9e", 0.5925, 0, 0.5], ["O", "9e", 0.8696, 0, 0.5], ["O", "18f", -0.0007, 0.2034, 0.8175]], "relaxed_in": "r²SCAN", "starting_structure": "a calculated one from the Alexandria database"}, "values": {"band_gap_eV": 4.92, "gap_type": "direct", "valence_top_at": "zone-boundary point k = (0, 1, 0.5)", "conduction_bottom_at": "zone-boundary point k = (0, 1, 0.5)", "least_direct_gap_eV": 4.92, "band_gap_with_spin_orbit_eV": 4.92}, "ground_state": {"method": "r²SCAN", "program": "dft", "energy_above_hull_meV_per_atom": 12, "band_gap_eV": 3.42, "magnetic_order": "none"}, "notes_on_the_results": {"notes": ["Spin–orbit coupling doesn't change the gap in r²SCAN on this structure, and so is taken not to change HSE06's."]}, "run_times": {"this_property": ["HSE06 single point with band energies, 2 runs (20 atoms, 3×3×3 k-mesh): 11 s (bands at 3 k-points) and 24 s (bands at 1 k-point) on 16 vCPUs.", "r²SCAN+SOC single point with band energies (20 atoms, 54 k-points, with a search for the band edges over many further k-points): 39 s on 16 vCPUs (Intel Xeon).", "Together these used 20 vCPU-minutes.", "Of these, the runs added for a study of the band edges with spin–orbit coupling (methods run: r²SCAN+SOC) used 10 vCPU-minutes.", "A calculation may also rest on runs that weren't added for it."]}}